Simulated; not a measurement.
{"formula": "CsNaPbF6", "space_group": "P312", "property": "spin–orbit splittings at the band edges", "method": {"name": "r²SCAN with spin–orbit coupling", "program": "dft", "known_error": "In our tests on 11 semiconductors with no atom heavier than tellurium, r²SCAN's split-off energies were typically 5% under the measured ones (in Carrier and Wei, arXiv:cond-mat/0403409), while its gaps are usually too narrow, and its spin splittings have had only one test against measurement (Sakano et al., arXiv:1205.3005)."}, "notes": ["The bands, and so the gap, were made self-consistent with spin–orbit coupling, with no atom moved.", "Coordinates of k are in the reciprocal axes of the conventional cell.", "The remaining notes are on the crystal's structure and ground state.", "The gap of a halide in r²SCAN is typically 25 to 35% too narrow, by our tests."], "values": {"r²SCAN_gap_without_the_coupling_eV": 4.52, "r²SCAN_gap_with_the_coupling_eV": 4.51, "valence_top_at": "near k = (0.15, 0.15, 0.12)", "conduction_bottom_at": "Γ", "valence_spin_splitting_meV": 43, "conduction_spin_splitting_meV": 0, "conduction_spin_splitting_coefficient_α_eV_Å": "under 0.05"}, "structure": {"cell": {"a": 5.92, "c": 6.335}, "sites": [["Cs", "1a", 0, 0, 0], ["Na", "1d", "1/3", "2/3", 0.5], ["Pb", "1f", "2/3", "1/3", 0.5], ["F", "6l", 0.3954, 0.0282, 0.6856]], "relaxed_in": "r²SCAN", "starting_structure": "a calculated one from the Alexandria database"}, "ground_state": {"method": "r²SCAN", "program": "dft", "energy_above_hull_meV_per_atom": 23, "magnetic_order": "none"}, "notes_on_the_results": {"notes": ["Without the coupling, neither edge is a threefold level that lies clear of the other bands, so no split-off energy is given.", "Spins at the valence edge: the band's two branches lie 43 meV apart. The edge is a valley away from the k-points at which time reversal makes them meet, so it has no linear coefficient. Of such points the band comes nearest to the edge at L, 29 meV lower, near which its branches part by 2αk, with α of 0.12 eV Å roughly along [0 1 1] and next to nothing across it.", "Spins at the conduction edge: the band's two branches lie within 1 meV of each other. Near Γ they have no splitting that is linear in k, or one with a coefficient under 0.05 eV Å."]}, "run_times": {"this_property": ["r²SCAN+SOC single point with band energies (9 atoms, 4×4×4 k-mesh, with a search for the band edges over many further k-points): 14 s on 16 vCPUs (Intel Xeon)."]}}